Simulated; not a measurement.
{"formula": "Tb3SbO7", "space_group": "Cmcm", "property": "band gap under pressure", "method": {"name": "r²SCAN, from cells of slightly less and more volume with the shape and atoms relaxed, at 0 K", "program": "our DFT code", "known_error": "In our tests of r²SCAN on nine mostly stiff crystals without moments, the gap's dE/d ln V was on average 1.0 eV from the measured one and its dE/dP 7 meV per GPa, though a soft crystal's error per GPa can be many times that; none of those tests used our PAW files with 4f in the core."}, "notes": ["With 4f held in the core, the band edges are those of the other electrons, and the real crystal may have a 4f level between them.", "The slopes leave out spin–orbit coupling, which can change them.", "The remaining notes are on the crystal's structure and ground state.", "Tb is calculated as trivalent, with its 4f electrons held in the core, so their moment and levels are left out. Its PAW file is pslibrary's, regenerated with an added f projector that was set by agreement with VASP.", "Tb's filled 4f level can really lie above the anions' bands, and narrow the gap greatly.", "The gap in r²SCAN is usually too narrow, unless a real 4f level lies inside it.", "The ground state's values with spin–orbit coupling are our DFT code's without it, plus the changes that VASP finds in r²SCAN, since our DFT code can't add it with our PAW files that hold 4f electrons in the core."], "caution": "The crystal's structure or ground state is in some doubt; see the notes after the results.", "values": {"gap_slope_with_pressure_meV_per_GPa": 30.5, "gap_slope_with_log_volume_eV": -5.28, "least_direct_gap_slope_with_log_volume_eV": -5.69, "hydrostatic_bulk_modulus_GPa": 173}, "structure": {"cell": {"a": 7.447, "b": 10.536, "c": 7.49}, "sites": [["Tb", "4a", 0, 0, 0], ["Tb", "8g", 0.2338, 0.2663, 0.25], ["Sb", "4b", 0, 0.5, 0], ["O", "4c", 0, 0.1365, 0.25], ["O", "4c", 0, 0.4324, 0.25], ["O", "4c", 0, 0.8701, 0.25], ["O", "16h", 0.1955, 0.3759, 0.5299]], "relaxed_in": "r²SCAN", "starting_structure": "a calculated one from the Materials Project"}, "ground_state": {"method": "r²SCAN", "program": "our DFT code", "energy_above_hull_meV_per_atom": 0, "band_gap_eV": 3.67, "band_gap_with_spin_orbit_eV": 3.67, "magnetic_order_without_4f_moments": "none"}, "notes_on_the_results": {"notes": ["With 2% less and more volume (steps of 0.02 in ln V), and the shape and atoms relaxed, the pressure changes by +3.61 and −3.31 GPa, which is a bulk modulus of 173 GPa. Each 1% of volume changes a by 0.41%, b by 0.31% and c by 0.28%.", "The r²SCAN gap changes by +106 meV when squeezed and by −105 meV when stretched, so dE/d ln V is −5.28 eV and dE/dP is 30.5 meV per GPa.", "The least direct gap changes by +115 meV when squeezed and by −113 meV when stretched, so its dE/d ln V is −5.69 eV and its dE/dP is 32.9 meV per GPa.", "The remaining notes are on the crystal's structure and ground state.", "Learned potentials relaxed some other structures of this formula and put them higher, and DFT didn't calculate them, so one may still be lower."]}, "run_times": {"this_property": ["Our DFT code, r²SCAN relaxation in a fixed cell, 6 runs (22 atoms, 128 k-points): from 12 s (1 step) to 23 s (4 steps) on 16 vCPUs (AMD EPYC), summing to 1.8 min.", "Our DFT code, r²SCAN single point with band energies, 3 runs (22 atoms, 36 k-points, bands at 36 k-points): 5 to 11 s each on 16 vCPUs (AMD EPYC), summing to 24 s.", "Together these used 35 vCPU-minutes."]}}